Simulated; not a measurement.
{"formula": "Ca2Cu6As5", "space_group": "I4/mmm", "property": "Bader charges", "method": {"name": "r²SCAN, with Bader's analysis of the density", "program": "our DFT code", "known_error": "In our tests on over 100 crystals, our DFT code's and VASP's mean charges of an element differed by 0.01 e in the median, and by about 0.3 e at most, in perchlorates, where our DFT code's match a calculation with all the electrons."}, "notes": ["Sites are numbered by element in the order of the structure's list, and are given only where an element's atoms differ by 0.05 e or more.", "A Bader charge is not an oxidation state: in a salt it's usually smaller, and in an alloy it also counts how the atoms share the space.", "Our own script averages the atoms' charges, and gives any maximum of the density on a bond between two like atoms of a non-metal or metalloid to those atoms.", "Electrons between the atoms, as in an electride, count as an atom's unless the density has a maximum there."], "structure": {"cell": {"a": 4.12, "c": 26.17}, "sites": [["Ca", "4e", 0, 0, 0.1478], ["Cu", "4d", 0, 0.5, 0.25], ["Cu", "8g", 0, 0.5, 0.0522], ["As", "2a", 0, 0, 0], ["As", "4e", 0, 0, 0.3007], ["As", "4e", 0, 0, 0.3975]], "relaxed_in": "r²SCAN", "starting_structure": "a calculated one, made by putting other elements into a structure from the Materials Project or the Crystallography Open Database and relaxing it with the learned potential PET-OMat"}, "values": {"mean_charges_e": {"Ca": 1.44, "Cu": 0.17, "As": -0.78}, "charges_of_unlike_sites_e": {"Cu1": 0.13, "Cu2": 0.19, "As1": -0.65, "As2": -0.8, "As3": -0.81}, "mean_basin_volumes_Å3": {"Ca": 13.8, "Cu": 13.8, "As": 22.3}}, "ground_state": {"method": "r²SCAN", "program": "our DFT code", "energy_above_hull_meV_per_atom": 23, "magnetic_order": "none"}, "run_times": {"this_property": ["Our DFT code, r²SCAN single point with Bader charges (13 atoms, 400 k-points): 26 s on 4 vCPUs (AMD EPYC)."]}}